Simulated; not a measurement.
{"formula": "TiTa2C3", "space_group": "Immm", "property": "Bader charges", "method": {"name": "r²SCAN, with Bader's analysis of the density", "program": "our DFT code", "known_error": "In our tests on over 100 crystals, our DFT code's and VASP's mean charges of an element differed by 0.01 e in the median, and by about 0.3 e at most, in perchlorates, where our DFT code's match a calculation with all the electrons."}, "notes": ["A Bader charge is not an oxidation state: in a salt it's usually smaller, and in an alloy it also counts how the atoms share the space.", "Our own script averages the atoms' charges, and gives any maximum of the density on a bond between two like atoms of a non-metal or metalloid to those atoms.", "Electrons between the atoms, as in an electride, count as an atom's unless the density has a maximum there.", "The values leave out spin–orbit coupling."], "values": {"mean_charges_e": {"Ti": 1.77, "Ta": 2.04, "C": -1.95}, "mean_basin_volumes_Å3": {"Ti": 7.9, "Ta": 10.6, "C": 11.9}}, "structure": {"cell": {"a": 3.129, "b": 4.416, "c": 9.382}, "sites": [["Ti", "2a", 0, 0, 0], ["Ta", "4i", 0, 0, 0.3353], ["C", "2d", 0.5, 0, 0.5], ["C", "4j", 0.5, 0, 0.1646]], "relaxed_in": "r²SCAN", "starting_structure": "a calculated one from the Alexandria database"}, "ground_state": {"method": "r²SCAN", "program": "our DFT code", "energy_above_hull_meV_per_atom": 0, "magnetic_order": "none"}, "run_times": {"this_property": ["Our DFT code, r²SCAN single point with Bader charges (6 atoms, 1,536 k-points): 18 s on 4 vCPUs (AMD EPYC)."]}}